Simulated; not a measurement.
{"material": "amorphous La₅₃Al₃₁Ti₁₆ oxide", "family": "optical oxide films and glasses", "design": {"base": "La", "second": "Al", "second_percent": 31, "third": "Ti", "third_percent": 16, "fourth": null, "fourth_percent": 0}, "nominal_atomic_percent": {"Al": 12.02, "La": 20.54, "O": 61.24, "Ti": 6.2}, "method": "One cell of this glass, which learned potentials quenched from the melt and DFT then relaxed. One cell's values scatter about the glass's. Springs kept the hot anions from pairing. So fast a quench leaves more disorder than a real glass has, and the composition may really crystallise or unmix. VASP then calculated the cells in r²SCAN+rVV10 at one k-point, without spin. A learned potential proposes how the ions follow a strain or a field, and directions in which it slides are pinned. That can leave one cell's modulus a fifth too high. The moduli are Voigt's averages, an upper bound. Neighbours are counted within 1.32 times the cation's usual distance to its three nearest anions, and their means are over the cations. The mean bond length averages each kind of bond's median. The formation energy is from the elements' crystals and molecules, with no correction. The electrons' responses are plain r²SCAN's. The spectrum is of independent electrons on a finer mesh, with the empty bands raised by HSE06's shift. Tauc's line is fitted where α is 30,000 to 200,000 per cm, and no gap is given where it ends well below the cells' lowest transitions. The index is at 633 nm, from ε∞ in a finite field, with that spectrum's dispersion.", "check_against_measurements": {"summary": "Against measurements on dense films and bulk glasses of oxides and oxynitrides, this method's mean error, and its root-mean-square error in a change, were: density 1% low and 5% (45 cases); Young's modulus 18% low and 21% (29 cases); index 1% high and 3% (34 cases); dielectric constant κ 3% low and 37% (76 cases); Tauc gap 13% low and 23% (31 cases, and 1 with no value). Over amorphous materials of all sorts, they were 1% high and 2% for 50 bond lengths, and 1% high and 13% for 53 coordination numbers. No formation energy or thermal conductivity was compared.", "properties": {"density": {"bar": "met", "least_change_taken_as_resolved": "12%"}, "Young's modulus": {"bar": "missed, with an error in a change of 21% (23% among films), against a bar of 11% and 64% for predicting no change", "least_change_taken_as_resolved": "26%"}, "refractive index": {"bar": "missed, with an error in a change of 4.1% among films, against a bar of 3.5% and 19% for predicting no change", "least_change_taken_as_resolved": "7%"}, "dielectric constant κ": {"bar": "missed, with an error in a change of 37% (45% among films), against a bar of 15% and 90% for predicting no change", "least_change_taken_as_resolved": "57%"}, "Tauc gap": {"bar": "missed, with an error in a change of 23%, against a bar of 9% and 39% for predicting no change", "least_change_taken_as_resolved": "26%"}, "mean bond length": {"bar": "missed, with an error in a change of 2.7% among films, against a bar of 2% and 22% for predicting no change", "least_change_taken_as_resolved": "4%"}, "mean coordination number": {"bar": "missed, with an error in a change of 13% (15% among films), against a bar of 10% and 69% for predicting no change", "least_change_taken_as_resolved": "17%"}}}, "known_limit": "In the comparison with measurements, five of nine films with much La or Zr had a calculated κ of 1.6 to 1.8 times the measured one, though two of LaLuO₃ had a third too little. So a rise in κ that comes from adding either may not be real.", "atoms_in_the_cell": {"Al": 12, "La": 20, "O": 60, "Ti": 6}, "density_g_per_cm3": 5.124, "youngs_modulus_gpa": 85.136, "mean_coordination": 5.895, "mean_bond_length_angstrom": 2.268, "formation_energy_ev_per_atom": -3.555, "bulk_modulus_gpa": 78.338, "shear_modulus_gpa": 32.276, "failures": [], "structure_from_the_learned_potential": {"cubic_cell_side_angstrom": 11.234, "positions_angstrom": {"Al": [[6.354, 7.849, 4.508], [1.539, 9.715, 10.873], [6.555, 8.157, 1.742], [8.156, 0.688, 9.824], [10.678, 5.265, 0.038], [3.434, 9.261, 2.296], [1.953, 4.401, 2.171], [9.767, 1.828, 7.491], [1.282, 1.78, 6.413], [7.556, 5.273, 5.852], [2.175, 1.124, 9.679], [3.775, 7.652, 8.777]], "La": [[5.969, 1.886, 7.47], [9.061, 8.332, 10.781], [0.128, 10.527, 4.539], [11.133, 4.393, 4.937], [1.445, 4.087, 8.586], [0.79, 7.494, 8.365], [3.155, 10.319, 7.435], [0.189, 7.415, 2.458], [9.847, 7.482, 5.605], [8.337, 5.079, 2.209], [2.739, 7.068, 5.038], [2.836, 6.772, 0.354], [5.234, 10.999, 4.288], [10.677, 1.866, 1.479], [6.814, 9.117, 7.447], [4.561, 3.161, 10.878], [4.992, 3.725, 3.737], [4.998, 10.139, 10.689], [8.644, 4.416, 8.897], [8.184, 2.075, 4.46]], "O": [[7.359, 2.169, 9.321], [9.971, 8.768, 8.64], [4.23, 3.609, 8.311], [5.167, 6.581, 8.217], [0.548, 6.269, 6.413], [6.711, 3.146, 1.869], [2.083, 0.98, 5.076], [7.009, 0.469, 2.836], [2.718, 7.691, 2.532], [4.266, 5.125, 5.658], [3.592, 4.589, 1.497], [4.65, 7.521, 10.494], [9.51, 0.354, 3.332], [10.819, 1.271, 6.179], [9.783, 8.97, 3.417], [2.616, 6.171, 9.27], [4.053, 1.709, 2.907], [9.176, 5.209, 6.475], [6.614, 4.442, 7.135], [1.485, 3.485, 6.344], [8.544, 0.96, 0.329], [9.913, 6.125, 3.761], [10.849, 5.647, 9.577], [2.298, 2.739, 10.375], [7.255, 4.417, 4.354], [0.696, 9.892, 7.096], [0.393, 8.466, 0.13], [2.919, 9.73, 0.71], [6.274, 4.793, 10.252], [8.238, 2.127, 6.729], [4.805, 8.442, 4.978], [6.652, 6.984, 3.023], [1.566, 5.382, 3.582], [1.493, 2.778, 2.636], [3.814, 0.466, 9.447], [5.17, 9.193, 1.92], [10.464, 3.172, 8.308], [9.574, 0.512, 8.688], [2.428, 8.926, 9.516], [0.907, 0.264, 2.49], [9.257, 9.902, 6.283], [4.875, 9.142, 8.537], [7.264, 7.045, 5.791], [5.488, 10.948, 6.662], [2.887, 7.944, 7.203], [9.747, 6.527, 0.875], [7.882, 9.352, 1.467], [6.987, 7.195, 0.355], [7.212, 9.452, 4.337], [7.757, 7.006, 9.09], [9.666, 3.869, 0.26], [3.102, 10.463, 3.503], [5.601, 1.104, 0.296], [0.763, 8.324, 4.566], [7.324, 10.372, 9.546], [1.028, 0.086, 10.478], [9.723, 3.24, 3.138], [5.842, 2.044, 5.072], [1.819, 1.274, 7.963], [0.974, 5.216, 0.913]], "Ti": [[6.24, 6.537, 9.994], [7.01, 1.447, 1.301], [10.278, 10.256, 7.697], [4.885, 4.999, 7.348], [2.363, 1.126, 3.227], [8.421, 10.093, 3.066]]}}, "structure_relaxed_by_dft": {"cubic_cell_side_angstrom": 11.212, "positions_angstrom": {"Al": [[6.333, 7.791, 4.499], [1.479, 9.806, 10.896], [6.537, 8.13, 1.737], [8.12, 0.652, 9.784], [10.714, 5.23, 0.041], [3.399, 9.243, 2.254], [1.943, 4.324, 2.213], [9.77, 1.847, 7.443], [1.29, 1.794, 6.375], [7.563, 5.243, 5.849], [2.093, 1.217, 9.677], [3.763, 7.699, 8.793]], "La": [[5.94, 1.918, 7.408], [9.03, 8.288, 10.739], [0.117, 10.492, 4.536], [11.116, 4.359, 4.928], [1.454, 4.168, 8.505], [0.787, 7.551, 8.438], [3.104, 10.354, 7.418], [0.203, 7.417, 2.401], [9.852, 7.448, 5.603], [8.357, 5.052, 2.216], [2.715, 7.066, 5.059], [3.108, 6.493, 0.452], [5.226, 10.961, 4.267], [10.695, 1.784, 1.412], [6.719, 9.07, 7.384], [4.564, 2.977, 10.773], [5.014, 3.707, 3.699], [4.928, 10.149, 10.674], [8.663, 4.407, 8.903], [8.221, 2.06, 4.444]], "O": [[7.251, 2.123, 9.343], [9.826, 8.651, 8.493], [4.213, 3.639, 8.245], [5.185, 6.66, 8.198], [0.588, 6.258, 6.488], [6.765, 3.117, 1.877], [2.106, 0.908, 5.106], [7.038, 0.455, 2.851], [2.698, 7.654, 2.439], [4.333, 5.169, 5.635], [3.618, 4.438, 1.572], [4.667, 7.605, 10.468], [9.525, 0.328, 3.295], [10.784, 1.406, 6.059], [9.767, 8.918, 3.412], [2.643, 6.248, 9.324], [4.042, 1.653, 2.904], [9.196, 5.165, 6.437], [6.623, 4.464, 7.158], [1.565, 3.487, 6.292], [8.571, 0.914, 0.298], [9.93, 6.105, 3.744], [10.859, 5.655, 9.563], [2.242, 2.851, 10.325], [7.258, 4.4, 4.349], [0.612, 9.896, 7.07], [0.23, 8.62, 0.085], [2.873, 9.858, 0.732], [6.054, 4.795, 10.304], [8.218, 2.15, 6.734], [4.812, 8.401, 5.045], [6.579, 6.926, 3.003], [1.63, 5.33, 3.618], [1.461, 2.711, 2.658], [3.784, 0.649, 9.505], [5.134, 9.149, 1.89], [10.476, 3.173, 8.283], [9.538, 0.522, 8.628], [2.378, 9.087, 9.494], [0.921, 0.203, 2.47], [9.196, 9.934, 6.192], [4.817, 9.201, 8.515], [7.273, 7.012, 5.781], [5.452, 10.947, 6.636], [2.857, 7.974, 7.224], [9.755, 6.485, 0.858], [7.866, 9.309, 1.46], [6.968, 7.157, 0.36], [7.175, 9.387, 4.294], [7.79, 6.825, 9.108], [9.698, 3.827, 0.214], [3.092, 10.378, 3.532], [5.631, 1.032, 0.36], [0.76, 8.281, 4.555], [7.335, 10.284, 9.513], [0.962, 0.241, 10.574], [9.722, 3.235, 3.115], [5.843, 2.033, 5.034], [1.736, 1.265, 7.954], [1.02, 5.215, 0.954]], "Ti": [[6.221, 6.518, 9.979], [7.06, 1.422, 1.312], [10.156, 10.196, 7.66], [4.904, 5.049, 7.338], [2.366, 1.064, 3.232], [8.412, 10.048, 3.058]]}}, "run_times": ["melt and quench on the learned potential PET-MAD-S 1.6 (with VASP's single points, to correct its pressure), 6 runs (98 atoms): 5,707 to 8,133 s each on 4 vCPUs (AMD EPYC).", "r²SCAN+rVV10 relaxation in VASP, 6 runs (98 atoms): 473 to 2,705 s each on 16 vCPUs (AMD EPYC, Intel Xeon).", "r²SCAN response to a field in VASP, 4 runs (98 atoms): 1,675 to 3,136 s each on 16 vCPUs (AMD EPYC, Intel Xeon).", "r²SCAN+rVV10 force constants in VASP, 4 runs (98 atoms): 672 to 1,469 s each on 16 vCPUs (AMD EPYC, Intel Xeon).", "r²SCAN+rVV10 elastic constants in VASP, 5 runs (98 atoms): 1,123 to 2,792 s each on 16 vCPUs (AMD EPYC).", "HSE06 levels in VASP, 4 runs (98 atoms): 302 to 430 s each on 16 vCPUs (AMD EPYC, Intel Xeon).", "r²SCAN optical spectrum in VASP, 4 runs (98 atoms): 718 to 1,896 s each on 16 vCPUs (AMD EPYC).", "r²SCAN+rVV10 elastic constants in VASP, with no result: 2,628 s on 16 vCPUs (AMD EPYC)."]}